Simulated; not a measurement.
{"formula": "Sr4Y3F17", "space_group": "P1", "property": "refractive index and optical absorption", "method": {"name": "r²SCAN by independent particles, moved to HSE06's gap, without excitons, local fields, phonons or spin–orbit coupling", "program": "dft", "known_error": "In our tests on 54 crystals with direct gaps over 1.2 eV, it missed the refractive index measured below the gap by 3% on average, while Abbe numbers were about a quarter too high, and absorption near the edge was often only half the measured."}, "notes": ["The onsets rest on HSE06's gap, which is too narrow in such halides, and leave out excitons, which lower a real edge and so take back part of that error. In our tests on five, that gap lay from 1.5 eV under the measured edge of absorption to 0.3 above it.", "The remaining notes are on the crystal's structure and ground state.", "The gap of a halide in r²SCAN is typically 25 to 35% too narrow, by our tests."], "structure": {"cell": {"a": 8.978, "b": 8.976, "c": 9.016, "alpha": 73.23, "beta": 72.82, "gamma": 73.05}, "sites": [["Sr", "1a", 0, 0, 0], ["Sr", "1a", 0.0421, 0.6352, 0.7751], ["Sr", "1a", 0.1974, 0.9481, 0.3508], ["Sr", "1a", 0.2472, 0.5878, 0.1515], ["Sr", "1a", 0.3493, 0.2048, 0.9389], ["Sr", "1a", 0.4107, 0.8445, 0.7319], ["Sr", "1a", 0.5708, 0.1627, 0.3035], ["Sr", "1a", 0.6096, 0.7957, 0.094], ["Y", "1a", 0.1482, 0.2884, 0.574], ["Y", "1a", 0.4803, 0.5147, 0.4988], ["Y", "1a", 0.6879, 0.4384, 0.883], ["Y", "1a", 0.7679, 0.0571, 0.6521], ["Y", "1a", 0.8336, 0.7247, 0.4271], ["Y", "1a", 0.9097, 0.3739, 0.2107], ["F", "1a", 0.0464, 0.818, 0.2578], ["F", "1a", 0.0543, 0.5539, 0.4942], ["F", "1a", 0.088, 0.1583, 0.1309], ["F", "1a", 0.1083, 0.3138, 0.3345], ["F", "1a", 0.1329, 0.4438, 0.0145], ["F", "1a", 0.1679, 0.7595, 0.9035], ["F", "1a", 0.2192, 0.1092, 0.7864], ["F", "1a", 0.267, 0.4113, 0.688], ["F", "1a", 0.2809, 0.7298, 0.5865], ["F", "1a", 0.2965, 0.9083, 0.0437], ["F", "1a", 0.3277, 0.07, 0.4939], ["F", "1a", 0.3522, 0.3875, 0.3921], ["F", "1a", 0.3783, 0.6889, 0.2955], ["F", "1a", 0.4411, 0.0403, 0.1788], ["F", "1a", 0.4712, 0.3531, 0.0613], ["F", "1a", 0.504, 0.5179, 0.7362], ["F", "1a", 0.5087, 0.6479, 0.9654], ["F", "1a", 0.5591, 0.2464, 0.5791], ["F", "1a", 0.5566, 0.979, 0.8313], ["F", "1a", 0.5845, 0.7324, 0.4179], ["F", "1a", 0.6387, 0.4515, 0.2693], ["F", "1a", 0.6549, 0.9412, 0.5279], ["F", "1a", 0.6966, 0.21, 0.8292], ["F", "1a", 0.7531, 0.6521, 0.6962], ["F", "1a", 0.7804, 0.4611, 0.4783], ["F", "1a", 0.7592, 0.9262, 0.2084], ["F", "1a", 0.795, 0.2515, 0.0802], ["F", "1a", 0.8162, 0.5517, 0.9931], ["F", "1a", 0.8422, 0.1568, 0.3865], ["F", "1a", 0.8519, 0.8825, 0.8693], ["F", "1a", 0.9158, 0.6215, 0.2082], ["F", "1a", 0.9506, 0.8528, 0.553], ["F", "1a", 0.9543, 0.3621, 0.7789], ["F", "1a", 1.0025, 0.1087, 0.626]], "relaxed_in": "r²SCAN", "starting_structure": "a guess, made by putting other elements into another crystal's structure, and relaxing or resizing it with learned potentials"}, "values": {"refractive_index_at_long_wavelengths": 1.52, "electronic_permittivity": 2.32, "refractive_index_at_589_nm": 1.53, "birefringence_at_long_wavelengths": 0.002, "birefringence_at_589_nm": 0.002, "abbe_number": 110, "onset_of_direct_absorption_at_1_per_μm_eV": 9.43, "onset_above_band_gap_eV": 0.68, "onset_of_direct_absorption_at_10_per_μm_eV": 10.48, "direct_absorption_at_589_nm_per_μm": 0, "efficiency_of_an_ideal_solar_cell_0.5_μm_thick_by_direct_absorption_percent": 0.0}, "ground_state": {"method": "r²SCAN", "program": "dft", "energy_above_hull_meV_per_atom": 0, "magnetic_order": "none"}, "notes_on_the_results": {"notes": ["Every transition is moved up by 1.41 eV, which makes the least direct gap 8.77 eV, as in HSE06. That is also its band gap, to within 0.02 eV.", "The transition across r²SCAN's least direct gap, at Γ, is weak: its Kane energy 2|p|²/m is 0.15 eV, as a mean over polarisations. That is summed over the 2 transitions within about 0.03 eV of the lowest. The first transition at that point whose mean Kane energy is 1 eV or more lies 0.81 eV higher.", "Direct absorption that is under 1 per μm, but can still matter in a thick piece, begins at the least direct gap of 8.77 eV.", "Some polarisation reaches 1 per μm at 9.35 eV, and at 9.59 eV all of them do, a spread of 0.24 eV. The first polarisation lies at 33° from c and the last at 20° from b, 89° apart.", "Up to 16 eV, the mean ε₂, smoothed by 0.1 eV, has peaks of 0.26 at 9.9 eV and 3.9 at 12.4 eV."]}, "run_times": {"this_property": ["HSE06 single point with band energies (48 atoms, 12 k-points, bands at 6 k-points): 49 s on 32 vCPUs (AMD EPYC).", "r²SCAN single point with independent-particle optics (48 atoms, 36 k-points, 421 bands, k·p interpolation between the k-points): 2.5 min on 16 vCPUs (AMD EPYC).", "r²SCAN single point with independent-particle optics (48 atoms, 36 k-points, 1 k-point for the optics, 175 empty bands): 86 s on 16 vCPUs (AMD EPYC).", "Together these used 90 vCPU-minutes."]}}